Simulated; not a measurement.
{"formula": "In5Br3Cl2", "space_group": "C2/m", "property": "orbital make-up of the electronic states", "method": {"name": "r²SCAN+rVV10, with Löwdin's projections of the states", "program": "our DFT code", "known_error": "In our tests on 61 crystals, our DFT code and VASP agreed within 0.05 eV on a centre and 1 point on a share nine times in ten, but another choice of orbitals often changes a share by 10 to 60% of itself, and typically moves a centre by 0.1 eV, or by 0.3 for an early metal's d and 0.7 for a metal's p."}, "notes": ["Our DFT code projects the states on free atoms' orbitals, made orthogonal by Löwdin's method, and our own script averages over energy, so counts and shares are approximate.", "A shell's centre is the mean energy of the middle 80% of its filled states, over all its element's atoms, and its marks are the means around their 10% and 90% points. Its count includes its share of the bonds, so a formally empty shell has one too.", "Energies are from the valence-band top, and states are counted down to −17 eV. A shell may have gaps between its marks, so its centre is a mean and needn't be a level. Weight in a distant band can pull a mark far out, and the centre too.", "The shares of the highest filled and the lowest empty state are means over any states that are degenerate with them. Those within 0.3 eV can differ, since a flatter band nearby can outweigh that state.", "The rest of the states lies in shells that aren't named, such as most elements' outer s, or in no orbital, as between the atoms.", "These states are calculated without spin–orbit coupling, which would split Br 4p and In 5p.", "The remaining notes are on the crystal's structure and ground state.", "The gap of a halide in r²SCAN+rVV10 is typically 25 to 35% too narrow, by our tests."], "caution": "The crystal's structure or ground state is in some doubt; see the notes after the results.", "values": {"filled_shells": {"In 5s": {"electrons_per_atom": 1.8, "centre_eV": -3.01, "lower_mark_eV": -5.5, "upper_mark_eV": -0.8}, "In 5p": {"electrons_per_atom": 0.9, "centre_eV": null, "lower_mark_eV": null, "upper_mark_eV": -2.2}, "Br 4p": {"electrons_per_atom": 5.3, "centre_eV": -2.86, "lower_mark_eV": -4.9, "upper_mark_eV": -1.1}, "Cl 3p": {"electrons_per_atom": 5.4, "centre_eV": -3.06, "lower_mark_eV": -4.8, "upper_mark_eV": -1.6}}, "shares_within_0.3_eV_of_the_valence_band_top_percent": {"In 5s": 47, "Br 4p": 35, "Cl 3p": 14, "In 5p": 3, "the rest": 1}, "shares_within_0.3_eV_of_the_conduction_band_bottom_percent": {"In 5p": 82, "Br 4p": 2, "In 5s": 2, "Cl 3p": 1, "the rest": 13}, "shares_of_the_highest_filled_state_percent": {"In 5s": 48, "Br 4p": 36, "Cl 3p": 15}, "shares_of_the_lowest_empty_state_percent": {"In 5p": 81, "the rest": 19}}, "structure": {"cell": {"a": 16.343, "b": 5.487, "c": 6.724, "beta": 105.99}, "sites": [["In", "2a", 0, 0, 0], ["In", "4i", 0.1997, 0, 0.8008], ["In", "4i", 0.4071, 0, 0.6264], ["Br", "2c", 0, 0, 0.5], ["Br", "4i", 0.2019, 0, 0.2979], ["Cl", "4i", 0.4026, 0, 0.0914]], "relaxed_in": "r²SCAN+rVV10", "starting_structure": "a calculated one from the Alexandria database"}, "ground_state": {"method": "r²SCAN+rVV10", "program": "our DFT code", "energy_above_hull_meV_per_atom": 56, "magnetic_order": "none"}, "notes_on_the_results": {"notes": ["Part of In 5p lies far down, among the s bands, which pull its lower mark down to −15.2 eV, and can pull its centre too, which comes out at −5.22 eV, so neither is given as a value.", "The remaining notes are on the crystal's structure and ground state.", "The crystal's relaxation moved far from the starting structure."]}, "run_times": {"this_property": ["Our DFT code, r²SCAN+rVV10 single point with density of states (10 atoms, 100 k-points, 1,089-point k-mesh for the density of states): 42 s on 16 vCPUs (Intel Xeon)."]}}